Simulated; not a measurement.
{"formula": "NbNiCu", "space_group": "Immm", "property": "electric field gradients and quadrupole couplings", "method": {"name": "r²SCAN", "program": "our DFT code", "known_error": "In our tests on 74 crystals, 83 quadrupole couplings of various elements lay typically 10% from the measured ones, and within 25% four times in five, though small ones can be far off."}, "notes": ["The gradients are for atoms at rest. Vzz is the tensor's principal value of largest size. A coupling is the size of eQVzz/h, for the isotope's tabulated quadrupole moment Q (Stone, IAEA, INDC(NDS)-0833, 2021).", "The gradient at Ni is less sure than the known error says. In our repeats of gradients over 0.3 × 10²¹ V/m² that passed our other checks, our DFT code's and VASP's sizes differed by over a quarter at 17 of 48 sites of Ni and 12 of 44 of Ir, against 4% of all others."], "caution": "Some of these results are doubtful; see the notes after them.", "structure": {"cell": {"a": 4.171, "b": 5.217, "c": 7.245}, "sites": [["Nb", "4g", 0, 0.2523, 0], ["Ni", "4i", 0, 0, 0.3326], ["Cu", "4j", 0.5, 0, 0.1661]], "relaxed_in": "r²SCAN", "starting_structure": "a calculated one from the Alexandria database"}, "values": {"sites": {"Nb": {"Vzz_1e21_V_per_m2": 6.96, "asymmetry": 0.04, "isotope": "93Nb", "quadrupole_coupling_size_MHz": 53.9, "highest_NQR_line_MHz": 8.98}, "Ni": {"Vzz_1e21_V_per_m2": 1.25, "asymmetry": 0.7, "isotope": "61Ni", "quadrupole_coupling_size_MHz": 4.91, "highest_NQR_line_MHz": 2.65}, "Cu": {"Vzz_1e21_V_per_m2": 1.93, "asymmetry": 0.6, "Vzz_axis": "along b (towards a neighbouring Ni)", "isotope": "63Cu", "quadrupole_coupling_size_MHz": 10.3, "highest_NQR_line_MHz": 5.44}}}, "ground_state": {"method": "r²SCAN", "program": "our DFT code", "energy_above_hull_meV_per_atom": 55, "magnetic_order": "none"}, "notes_on_the_results": {"notes": ["By Löwdin's projections, Cu's d orbitals hold 9.65 electrons, and dxy + dx²−y² − (dxz + dyz)/2 − dz² is −0.03, with z along the axis of Vzz. These counts move charge from anions to cations, so they compare only between sites with like neighbours, and to about 0.03 electron. A positive imbalance makes Vzz more positive, but uneven p orbitals, which aren't counted, often outweigh it.", "At Nb and Ni, a coarser mesh of k-points may change the gradient by up to a quarter, or by 0.04 × 10²¹ V/m² where it is small."]}, "run_times": {"this_property": ["Our DFT code, r²SCAN single point with electric field gradients, 2 runs (6 atoms): 13 s (5,184 k-points) and 15 s (2,592 k-points) on 16 vCPUs.", "Our DFT code, r²SCAN single point (6 atoms, 1,152 k-points): 33 s on 4 vCPUs (Intel Xeon).", "Together these used 9.7 vCPU-minutes."]}}